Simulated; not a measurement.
{"material": "VNi₃ on InAs(110)", "family": "metallic compounds on III–V and II–VI semiconductors", "design": {"semiconductor": "InAs", "face": "(110)", "contact": "VNi3"}, "name": "VNi₃ on InAs(110)", "semiconductor": "InAs", "semiconductor_face": "(110)", "contact": "VNi3", "contact_structure": "relaxed from COD 1537762", "contact_space_group": "I4/mmm", "spin": "none, so any magnetic order is left out", "terminating_element": null, "segregated_element": null, "method": "Periodic cells of alternating semiconductor and contact, each with two interfaces and its own orientation of the contact, which takes the strain. The learned potential PET-MAD chose each cell's endings and arrangement. Our DFT code then relaxed all but the semiconductor's middle in r²SCAN (PAW, 480 eV). A barrier joins r²SCAN's Fermi level to the bulk's HSE06 band edges through the electrostatic potential in that middle, with spin–orbit coupling in the valence edge. It and the interface energy are means of the cell's two interfaces. The interface energy is against the bulk semiconductor and the strained contact, whose strain energy is the learned potential's, at the chemical potentials given, and against the pure element for any added atoms. A relaxation has settled once its forces are under 0.12 eV/Å and the next step promises under 0.03 eV, or once they are under 0.35 eV/Å and two steps have gained under 0.03 eV.", "check_against_measurements": {"summary": "This method failed its comparison with measurements on such contacts. Against 47 published barriers of cleanly laid contacts on III–V crystals, nearly all pure metals and two on an antimony-covered face, it was 0.30 eV off (root mean square), and 0.19 eV too low on average. The difference between two contacts on one crystal was 0.22 eV off, which is worse than the 0.17 eV of predicting none, though the difference between two semiconductors under one metal did beat that. These compounds, the ordered alloys and interface energies are unchecked. So these values are this method's, and aren't known to be a real contact's.", "properties": {}}, "notes": ["arsenic's chemical potential is against its layers as r²SCAN relaxed them, which lie much further apart than in grey arsenic", "every interface is clean and at 0 K; the search lets the outer 3 to 4 Å of each crystal mix, which for a reactive metal can take up most or all of the contact, as that may be only 11 Å thick", "the search is short and can miss the lowest arrangement, and the barriers have no image lowering or band bending", "the k-mesh is shifted to leave out the zone's centre, so states at a band's very edge aren't sampled; a negative barrier means that the Fermi level lies in the band, and its size is rough", "VASP supplied the band edges' small steps from the k-mesh to the true extrema, and the spin–orbit shift"], "caution": "Some of these results are doubtful; see the notes after them.", "electron_barrier_eV": -0.48, "hole_barrier_eV": 0.73, "hse06_band_gap_eV": 0.25, "interface_energy_J_per_m2": 0.92, "values_are": "means over the cells", "cells_without_a_result": 0, "barrier_standard_error_eV": 0.07, "barrier_standard_error_is": "from the 0.14 eV by which such a contact's cells usually scatter", "chemical_potentials_against_the_elements_eV": {"In": -0.39, "As": -0.39, "V": -0.45, "Ni": -0.15}, "cells": [{"contact_face": "(110)", "contact_strains_percent": [1.1, -1.1], "area_angstrom2": 105.5, "formula": "As57In56Ni102V30", "electron_barrier_eV": -0.54, "hole_barrier_eV": 0.79, "interface_energy_J_per_m2": 0.89, "k_mesh": [4, 2, 1], "largest_force_eV_per_angstrom": 0.037, "relaxation_settled": true, "thickest_mixed_layer_angstrom": 0.0, "contact_atoms": 132, "contact_atoms_over_3.6_angstrom_from_the_semiconductors": 84, "structure_from_the_learned_potential": {"lattice_angstrom": [[8.638, 0.0, 0.0], [0.0, 12.216, 0.0], [2.312, 2.932, 43.728]], "species": ["Ni", "Ni", "Ni", "Ni", "Ni", "Ni", "Ni", "Ni", "Ni", "Ni", "Ni", "Ni", "Ni", "Ni", "V", "V", "V", "V", "Ni", "Ni", "V", "V", "Ni", "Ni", "Ni", "Ni", "Ni", "Ni", "Ni", "Ni", "Ni", "Ni", "Ni", "Ni", "Ni", "Ni", "As", "As", "As", "As", "In", "In", "In", "In", "In", "In", "In", "In", "As", "As", "As", "As", "As", "As", "As", "As", "In", "In", "In", "In", "In", "In", "As", "As", "In", "In", "As", "As", "In", "As", "In", "As", "In", "As", "In", "As", "In", "As", "In", "As", "In", "As", "In", "As", "In", "As", "In", "As", "In", "As", "In", "As", "In", "As", "In", "As", "In", "As", "In", "As", "In", "As", "In", "As", "In", "As", "In", "As", "In", "As", "In", "As", "In", "As", "In", "As", "As", "In", "In", "As", "As", "In", "In", "As", "In", "In", "In", "In", "As", "As", "As", "As", "As", "As", "As", "In", "As", "In", "In", "In", "In", "In", "In", "In", "As", "As", "As", "As", "As", "Ni", "Ni", "Ni", "Ni", "Ni", "Ni", "Ni", "Ni", "Ni", "Ni", "Ni", "Ni", "Ni", "V", "Ni", "Ni", "V", "Ni", "V", "V", "V", "Ni", "V", "Ni", "Ni", "Ni", "Ni", "Ni", "Ni", "Ni", "Ni", "Ni", "Ni", "Ni", "Ni", "Ni", "V", "V", "V", "V", "V", "V", "Ni", "Ni", "Ni", "Ni", "Ni", "Ni", "Ni", "Ni", "Ni", "Ni", "Ni", "Ni", "Ni", "Ni", "Ni", "Ni", "Ni", "Ni", "V", "V", "V", "V", "V", "V", "Ni", "Ni", "Ni", "Ni", "Ni", "Ni", "Ni", "Ni", "Ni", "Ni", "Ni", "Ni", "Ni", "Ni", "Ni", "Ni", "Ni", "Ni", "V", "V", "V", "V", "V", "V", "Ni", "Ni", "Ni", "Ni", "Ni", "Ni"], "cartesian_positions_angstrom": [[1.04, 7.004, -18.166], [5.358, 7.002, -18.165], [5.345, 0.887, -18.149], [1.028, 0.888, -18.149], [8.261, 9.025, -18.127], [3.942, 9.025, -18.128], [3.944, 2.922, -18.134], [8.263, 2.923, -18.132], [6.789, 4.964, -18.136], [2.47, 4.965, -18.136], [6.79, 11.075, -18.102], [2.471, 11.076, -18.105], [0.295, 4.979, -16.957], [4.613, 4.978, -16.957], [6.138, 2.895, -16.945], [1.82, 2.895, -16.944], [0.293, 11.07, -16.937], [4.611, 11.069, -16.937], [1.816, 8.998, -16.885], [6.134, 8.996, -16.884], [3.182, 7.002, -16.87], [7.501, 7.002, -16.869], [7.482, 0.931, -16.809], [3.163, 0.931, -16.811], [5.289, 0.822, -15.744], [0.971, 0.823, -15.744], [0.977, 6.96, -15.737], [5.295, 6.959, -15.736], [8.355, 9.098, -15.656], [4.036, 9.098, -15.656], [8.409, 3.036, -15.633], [4.09, 3.036, -15.634], [2.458, 11.043, -15.604], [6.777, 11.042, -15.603], [2.375, 4.898, -15.59], [6.694, 4.898, -15.59], [0.152, 5.168, -14.483], [4.472, 5.167, -14.482], [4.56, 11.224, -14.384], [0.241, 11.224, -14.385], [1.952, 8.755, -14.186], [6.272, 8.755, -14.186], [2.038, 2.51, -14.151], [6.357, 2.51, -14.151], [4.325, 6.118, -11.891], [8.644, 6.118, -11.891], [4.368, 12.2, -11.833], [0.049, 12.2, -11.833], [6.481, 7.644, -11.832], [2.162, 7.644, -11.832], [6.525, 1.497, -11.772], [2.206, 1.496, -11.772], [8.644, 4.582, -9.752], [4.326, 4.582, -9.752], [8.644, 10.655, -9.718], [4.324, 10.655, -9.718], [6.484, 9.157, -9.663], [2.165, 9.157, -9.662], [6.488, 3.078, -9.661], [2.169, 3.078, -9.661], [4.326, 6.1, -7.551], [8.645, 6.099, -7.551], [6.481, 1.518, -7.555], [2.162, 1.517, -7.554], [4.321, 12.212, -7.547], [8.64, 12.212, -7.547], [6.486, 7.614, -7.549], [2.167, 7.614, -7.549], [2.16, 3.054, -5.399], [0.0, 10.689, -5.399], [2.16, 9.162, -5.399], [0.0, 4.581, -5.399], [6.478, 3.054, -5.399], [4.319, 10.689, -5.399], [6.478, 9.162, -5.399], [4.319, 4.581, -5.399], [4.319, 6.108, -3.239], [2.16, 1.527, -3.239], [4.319, 12.216, -3.239], [2.16, 7.635, -3.239], [0.0, 6.108, -3.239], [6.478, 1.527, -3.239], [0.0, 12.216, -3.239], [6.478, 7.635, -3.239], [6.478, 9.162, -1.08], [4.319, 4.581, -1.08], [6.478, 3.054, -1.08], [4.319, 10.689, -1.08], [2.16, 9.162, -1.08], [0.0, 4.581, -1.08], [2.16, 3.054, -1.08], [0.0, 10.689, -1.08], [0.0, 0.0, 1.08], [6.478, 7.635, 1.08], [0.0, 6.108, 1.08], [6.478, 1.527, 1.08], [4.319, 0.0, 1.08], [2.16, 7.635, 1.08], [4.319, 6.108, 1.08], [2.16, 1.527, 1.08], [2.16, 3.054, 3.239], [0.0, 10.689, 3.239], [2.16, 9.162, 3.239], [0.0, 4.581, 3.239], [6.478, 3.054, 3.239], [4.319, 10.689, 3.239], [6.478, 9.162, 3.239], [4.319, 4.581, 3.239], [4.319, 6.108, 5.399], [2.16, 1.527, 5.399], [4.319, 0.0, 5.399], [2.16, 7.635, 5.399], [0.0, 6.108, 5.399], [6.478, 1.527, 5.399], [0.0, 0.0, 5.399], [6.478, 7.635, 5.399], [0.004, 4.531, 7.508], [6.455, 9.19, 7.529], [2.164, 9.162, 7.549], [4.322, 4.558, 7.558], [8.638, 10.675, 7.558], [6.473, 3.026, 7.564], [2.171, 3.024, 7.566], [4.301, 10.708, 7.572], [8.604, 6.162, 9.531], [4.308, 6.11, 9.668], [0.014, 12.203, 9.688], [4.301, 0.025, 9.709], [6.453, 7.638, 9.696], [2.151, 7.617, 9.73], [6.486, 1.487, 9.758], [2.139, 1.532, 9.789], [8.569, 4.676, 11.675], [4.326, 4.541, 11.809], [4.37, 10.614, 11.809], [6.552, 9.131, 11.852], [0.07, 10.656, 11.849], [6.507, 3.043, 11.872], [2.211, 9.096, 11.908], [2.113, 3.11, 11.917], [8.156, 5.946, 13.945], [4.348, 5.538, 14.187], [8.539, 11.741, 14.216], [4.395, 11.486, 14.251], [2.789, 1.63, 14.353], [6.81, 1.973, 14.425], [2.409, 8.116, 14.504], [6.636, 8.312, 14.534], [1.235, 3.866, 14.682], [1.966, 5.921, 15.61], [0.484, 1.791, 15.632], [0.334, 7.868, 15.636], [4.625, 7.841, 15.648], [4.797, 1.76, 15.688], [7.693, 3.852, 15.707], [2.004, 12.0, 15.702], [6.365, 12.058, 15.724], [6.309, 5.992, 15.739], [3.312, 3.747, 15.773], [7.618, 9.955, 15.808], [3.243, 9.864, 15.809], [5.518, 3.863, 16.849], [5.483, 9.943, 16.91], [4.117, 11.921, 16.927], [8.457, 11.963, 16.94], [1.158, 9.932, 16.951], [2.563, 7.863, 16.983], [6.963, 1.829, 16.98], [2.623, 1.758, 16.981], [8.412, 5.863, 16.986], [6.911, 7.936, 17.004], [4.075, 5.813, 17.006], [1.186, 3.844, 17.023], [4.798, 1.79, 18.153], [4.758, 7.89, 18.174], [0.479, 1.789, 18.183], [6.258, 11.973, 18.171], [0.442, 7.899, 18.192], [1.94, 11.954, 18.184], [6.237, 5.867, 18.189], [1.911, 5.85, 18.203], [7.667, 3.837, 18.196], [3.359, 3.807, 18.214], [3.34, 9.918, 18.216], [7.664, 9.949, 18.224], [5.509, 3.825, 19.364], [6.929, 7.902, 19.421], [8.404, 11.973, 19.394], [1.19, 3.821, 19.462], [2.614, 7.894, 19.414], [4.09, 11.966, 19.384], [2.635, 1.779, 19.424], [4.068, 5.859, 19.428], [5.504, 9.933, 19.394], [6.951, 1.791, 19.418], [8.387, 5.863, 19.424], [1.186, 9.931, 19.414], [3.354, 3.821, 20.669], [4.783, 7.898, 20.655], [6.24, 11.968, 20.651], [7.663, 3.822, 20.664], [0.466, 7.897, 20.663], [1.92, 11.964, 20.658], [4.797, 1.792, 20.648], [6.226, 5.852, 20.66], [7.668, 9.935, 20.666], [0.472, 1.786, 20.664], [1.911, 5.857, 20.671], [3.353, 9.935, 20.662], [6.945, 1.786, 21.893], [8.387, 5.856, 21.892], [1.192, 9.935, 21.893], [2.632, 1.786, 21.891], [4.073, 5.856, 21.896], [5.51, 9.936, 21.885], [4.079, 11.975, 21.887], [5.506, 3.82, 21.894], [6.944, 7.893, 21.89], [8.396, 11.971, 21.894], [1.187, 3.82, 21.91], [2.628, 7.897, 21.89], [4.79, 1.79, 23.132], [6.232, 5.854, 23.124], [7.672, 9.934, 23.116], [0.471, 1.789, 23.139], [1.913, 5.855, 23.129], [3.355, 9.938, 23.114], [6.238, 11.965, 23.124], [7.664, 3.821, 23.127], [0.469, 7.897, 23.12], [1.921, 11.967, 23.126], [3.348, 3.822, 23.128], [4.789, 7.899, 23.119], [8.404, 11.969, 24.39], [1.182, 3.826, 24.42], [2.624, 7.9, 24.359], [4.086, 11.97, 24.388], [5.501, 3.826, 24.411], [6.942, 7.898, 24.36], [5.51, 9.932, 24.374], [6.943, 1.783, 24.361], [8.396, 5.862, 24.356], [1.191, 9.932, 24.374], [2.625, 1.784, 24.361], [4.078, 5.864, 24.357]]}, "structure_relaxed_in_r2scan": {"lattice_angstrom": [[8.638, 0.0, 0.0], [0.0, 12.216, 0.0], [2.31, 2.933, 43.751]], "species": ["Ni", "Ni", "Ni", "Ni", "Ni", "Ni", "Ni", "Ni", "Ni", "Ni", "Ni", "Ni", "Ni", "Ni", "V", "V", "V", "V", "Ni", "Ni", "V", "V", "Ni", "Ni", "Ni", "Ni", "Ni", "Ni", "Ni", "Ni", "Ni", "Ni", "Ni", "Ni", "Ni", "Ni", "As", "As", "As", "As", "In", "In", "In", "In", "In", "In", "In", "In", "As", "As", "As", "As", "As", "As", "As", "As", "In", "In", "In", "In", "In", "In", "As", "As", "In", "In", "As", "As", "In", "As", "In", "As", "In", "As", "In", "As", "In", "As", "In", "As", "In", "As", "In", "As", "In", "As", "In", "As", "In", "As", "In", "As", "In", "As", "In", "As", "In", "As", "In", "As", "In", "As", "In", "As", "In", "As", "In", "As", "In", "As", "In", "As", "In", "As", "In", "As", "As", "In", "In", "As", "As", "In", "In", "As", "In", "In", "In", "In", "As", "As", "As", "As", "As", "As", "As", "In", "As", "In", "In", "In", "In", "In", "In", "In", "As", "As", "As", "As", "As", "Ni", "Ni", "Ni", "Ni", "Ni", "Ni", "Ni", "Ni", "Ni", "Ni", "Ni", "Ni", "Ni", "V", "Ni", "Ni", "V", "Ni", "V", "V", "V", "Ni", "V", "Ni", "Ni", "Ni", "Ni", "Ni", "Ni", "Ni", "Ni", "Ni", "Ni", "Ni", "Ni", "Ni", "V", "V", "V", "V", "V", "V", "Ni", "Ni", "Ni", "Ni", "Ni", "Ni", "Ni", "Ni", "Ni", "Ni", "Ni", "Ni", "Ni", "Ni", "Ni", "Ni", "Ni", "Ni", "V", "V", "V", "V", "V", "V", "Ni", "Ni", "Ni", "Ni", "Ni", "Ni", "Ni", "Ni", "Ni", "Ni", "Ni", "Ni", "Ni", "Ni", "Ni", "Ni", "Ni", "Ni", "V", "V", "V", "V", "V", "V", "Ni", "Ni", "Ni", "Ni", "Ni", "Ni"], "cartesian_positions_angstrom": [[1.037, 7.008, -18.185], [5.356, 7.006, -18.184], [5.356, 0.889, -18.166], [1.039, 0.891, -18.166], [8.254, 9.026, -18.141], [3.935, 9.025, -18.142], [3.945, 2.923, -18.15], [8.265, 2.925, -18.148], [6.782, 4.966, -18.159], [2.463, 4.967, -18.16], [6.793, 11.072, -18.108], [2.475, 11.073, -18.111], [0.286, 4.985, -16.987], [4.603, 4.983, -16.987], [6.137, 2.895, -16.943], [1.82, 2.896, -16.942], [0.304, 11.075, -16.959], [4.623, 11.075, -16.958], [1.804, 8.993, -16.9], [6.122, 8.991, -16.898], [3.174, 7.002, -16.864], [7.494, 7.002, -16.863], [7.495, 0.948, -16.814], [3.176, 0.948, -16.817], [5.303, 0.827, -15.75], [0.986, 0.828, -15.751], [0.982, 6.957, -15.728], [5.3, 6.955, -15.728], [8.336, 9.084, -15.657], [4.017, 9.084, -15.657], [8.392, 3.065, -15.61], [4.073, 3.064, -15.61], [2.466, 11.045, -15.614], [6.785, 11.044, -15.612], [2.355, 4.91, -15.583], [6.673, 4.909, -15.583], [0.131, 5.175, -14.495], [4.45, 5.173, -14.494], [4.577, 11.21, -14.399], [0.257, 11.211, -14.4], [1.94, 8.756, -14.199], [6.259, 8.754, -14.199], [2.026, 2.516, -14.159], [6.346, 2.515, -14.16], [4.33, 6.109, -11.936], [8.649, 6.11, -11.937], [4.362, 12.19, -11.881], [0.044, 12.19, -11.881], [6.488, 7.646, -11.828], [2.169, 7.646, -11.828], [6.518, 1.501, -11.772], [2.2, 1.502, -11.771], [8.649, 4.588, -9.749], [4.33, 4.588, -9.748], [8.642, 10.662, -9.717], [4.323, 10.662, -9.717], [6.481, 9.151, -9.677], [2.162, 9.151, -9.677], [6.491, 3.078, -9.669], [2.172, 3.078, -9.669], [4.327, 6.099, -7.571], [8.646, 6.098, -7.571], [6.482, 1.521, -7.54], [2.163, 1.521, -7.54], [4.322, 12.211, -7.569], [8.641, 12.211, -7.569], [6.486, 7.618, -7.534], [2.167, 7.618, -7.534], [2.16, 3.054, -5.399], [0.0, 10.689, -5.399], [2.16, 9.162, -5.399], [0.0, 4.581, -5.399], [6.478, 3.054, -5.399], [4.319, 10.689, -5.399], [6.478, 9.162, -5.399], [4.319, 4.581, -5.399], [4.319, 6.108, -3.239], [2.16, 1.527, -3.239], [4.319, 12.216, -3.239], [2.16, 7.635, -3.239], [0.0, 6.108, -3.239], [6.478, 1.527, -3.239], [0.0, 12.216, -3.239], [6.478, 7.635, -3.239], [6.478, 9.162, -1.08], [4.319, 4.581, -1.08], [6.478, 3.054, -1.08], [4.319, 10.689, -1.08], [2.16, 9.162, -1.08], [0.0, 4.581, -1.08], [2.16, 3.054, -1.08], [0.0, 10.689, -1.08], [0.0, 0.0, 1.08], [6.478, 7.635, 1.08], [0.0, 6.108, 1.08], [6.478, 1.527, 1.08], [4.319, 0.0, 1.08], [2.16, 7.635, 1.08], [4.319, 6.108, 1.08], [2.16, 1.527, 1.08], [2.16, 3.054, 3.239], [0.0, 10.689, 3.239], [2.16, 9.162, 3.239], [0.0, 4.581, 3.239], [6.478, 3.054, 3.239], [4.319, 10.689, 3.239], [6.478, 9.162, 3.239], [4.319, 4.581, 3.239], [4.319, 6.108, 5.399], [2.16, 1.527, 5.399], [4.319, 0.0, 5.399], [2.16, 7.635, 5.399], [0.0, 6.108, 5.399], [6.478, 1.527, 5.399], [0.0, 0.0, 5.399], [6.478, 7.635, 5.399], [0.002, 4.536, 7.495], [6.455, 9.187, 7.553], [2.168, 9.158, 7.57], [4.322, 4.562, 7.543], [8.64, 10.675, 7.54], [6.472, 3.026, 7.584], [2.17, 3.026, 7.586], [4.303, 10.71, 7.555], [8.604, 6.154, 9.549], [4.316, 6.111, 9.676], [0.017, 12.19, 9.697], [4.304, 0.014, 9.722], [6.459, 7.65, 9.704], [2.153, 7.618, 9.726], [6.49, 1.487, 9.75], [2.142, 1.534, 9.784], [8.572, 4.655, 11.669], [4.326, 4.534, 11.793], [4.368, 10.611, 11.8], [6.557, 9.133, 11.902], [0.078, 10.662, 11.844], [6.508, 3.015, 11.919], [2.209, 9.076, 11.954], [2.11, 3.091, 11.971], [8.159, 5.926, 13.943], [4.354, 5.526, 14.185], [8.532, 11.763, 14.223], [4.371, 11.486, 14.259], [2.776, 1.643, 14.365], [6.842, 1.935, 14.417], [2.4, 8.102, 14.512], [6.629, 8.304, 14.544], [1.23, 3.891, 14.686], [1.977, 5.949, 15.606], [0.509, 1.798, 15.636], [0.321, 7.865, 15.613], [4.611, 7.853, 15.631], [4.804, 1.748, 15.682], [7.683, 3.851, 15.717], [1.998, 11.98, 15.7], [6.341, 12.032, 15.722], [6.303, 6.028, 15.701], [3.317, 3.752, 15.759], [7.641, 9.953, 15.785], [3.242, 9.853, 15.791], [5.521, 3.886, 16.858], [5.478, 9.944, 16.883], [4.103, 11.916, 16.939], [8.441, 11.965, 16.946], [1.155, 9.936, 16.939], [2.563, 7.872, 17.012], [6.967, 1.832, 16.989], [2.639, 1.768, 17.002], [8.417, 5.861, 16.962], [6.908, 7.943, 17.02], [4.084, 5.819, 16.996], [1.202, 3.851, 17.038], [4.798, 1.789, 18.153], [4.758, 7.895, 18.184], [0.476, 1.787, 18.184], [6.249, 11.975, 18.176], [0.438, 7.897, 18.205], [1.931, 11.961, 18.192], [6.245, 5.873, 18.196], [1.92, 5.854, 18.212], [7.673, 3.837, 18.2], [3.368, 3.814, 18.221], [3.339, 9.925, 18.224], [7.661, 9.954, 18.227], [5.517, 3.826, 19.373], [6.933, 7.9, 19.415], [8.403, 11.974, 19.395], [1.195, 3.82, 19.46], [2.617, 7.892, 19.41], [4.088, 11.968, 19.387], [2.636, 1.782, 19.435], [4.077, 5.862, 19.434], [5.504, 9.935, 19.403], [6.955, 1.791, 19.426], [8.396, 5.86, 19.43], [1.182, 9.932, 19.418], [3.357, 3.822, 20.674], [4.785, 7.899, 20.659], [6.239, 11.967, 20.653], [7.668, 3.822, 20.668], [0.467, 7.898, 20.667], [1.92, 11.964, 20.66], [4.798, 1.794, 20.652], [6.232, 5.852, 20.664], [7.666, 9.934, 20.669], [0.473, 1.787, 20.673], [1.915, 5.855, 20.678], [3.352, 9.935, 20.665], [6.948, 1.785, 21.901], [8.392, 5.86, 21.899], [1.19, 9.934, 21.9], [2.635, 1.784, 21.902], [4.078, 5.86, 21.904], [5.509, 9.934, 21.891], [4.08, 11.976, 21.894], [5.511, 3.821, 21.9], [6.945, 7.893, 21.895], [8.397, 11.971, 21.9], [1.191, 3.82, 21.916], [2.629, 7.896, 21.896], [4.791, 1.792, 23.139], [6.236, 5.853, 23.13], [7.669, 9.933, 23.125], [0.472, 1.79, 23.146], [1.917, 5.855, 23.136], [3.352, 9.936, 23.124], [6.237, 11.964, 23.134], [7.667, 3.821, 23.137], [0.468, 7.898, 23.127], [1.92, 11.966, 23.136], [3.352, 3.824, 23.139], [4.788, 7.9, 23.125], [8.403, 11.972, 24.405], [1.188, 3.825, 24.432], [2.622, 7.897, 24.38], [4.085, 11.973, 24.404], [5.507, 3.825, 24.422], [6.94, 7.896, 24.382], [5.505, 9.934, 24.378], [6.945, 1.78, 24.365], [8.404, 5.863, 24.363], [1.186, 9.933, 24.38], [2.627, 1.782, 24.366], [4.086, 5.866, 24.363]]}}, {"contact_face": "(001)", "contact_strains_percent": [1.1, -4.7], "area_angstrom2": 105.5, "formula": "As54In51Ni127V36", "electron_barrier_eV": -0.52, "hole_barrier_eV": 0.77, "interface_energy_J_per_m2": 0.87, "rough_electron_barriers_at_the_semiconductors_upper_and_lower_faces_from_the_field_in_its_middle_eV": [-0.38, -0.66], "k_mesh": [4, 4, 1], "largest_force_eV_per_angstrom": 0.039, "relaxation_settled": true, "thickest_mixed_layer_angstrom": 0.6, "contact_atoms": 163, "contact_atoms_over_3.6_angstrom_from_the_semiconductors": 116, "structure_from_the_learned_potential": {"lattice_angstrom": [[8.638, 6.108, 0.0], [-8.638, 6.108, 0.0], [-5.856, 0.928, 44.465]], "species": ["Ni", "V", "V", "Ni", "V", "V", "V", "V", "V", "V", "V", "Ni", "Ni", "Ni", "Ni", "Ni", "Ni", "Ni", "Ni", "Ni", "Ni", "Ni", "Ni", "Ni", "Ni", "Ni", "Ni", "Ni", "Ni", "Ni", "Ni", "Ni", "Ni", "Ni", "Ni", "Ni", "As", "As", "As", "As", "As", "As", "In", "In", "In", "As", "In", "In", "As", "As", "In", "In", "As", "As", "As", "In", "In", "As", "As", "In", "In", "In", "As", "In", "As", "In", "As", "In", "As", "In", "As", "In", "As", "In", "As", "In", "As", "In", "As", "In", "As", "In", "As", "In", "As", "In", "As", "In", "As", "In", "As", "In", "As", "In", "As", "In", "As", "In", "As", "In", "As", "In", "As", "In", "As", "In", "As", "In", "As", "In", "As", "As", "As", "In", "In", "As", "In", "In", "In", "As", "In", "As", "In", "As", "As", "As", "As", "In", "In", "In", "As", "As", "In", "Ni", "In", "In", "In", "In", "As", "As", "As", "As", "Ni", "Ni", "Ni", "Ni", "Ni", "Ni", "Ni", "Ni", "Ni", "Ni", "Ni", "Ni", "Ni", "Ni", "Ni", "Ni", "Ni", "Ni", "V", "Ni", "Ni", "Ni", "V", "Ni", "Ni", "V", "Ni", "Ni", "Ni", "Ni", "V", "V", "V", "V", "V", "V", "Ni", "Ni", "Ni", "Ni", "Ni", "Ni", "Ni", "Ni", "Ni", "Ni", "Ni", "Ni", "Ni", "Ni", "Ni", "Ni", "Ni", "Ni", "Ni", "Ni", "Ni", "Ni", "Ni", "Ni", "Ni", "Ni", "Ni", "V", "V", "V", "V", "V", "V", "V", "V", "V", "Ni", "Ni", "Ni", "Ni", "Ni", "Ni", "Ni", "Ni", "Ni", "Ni", "Ni", "Ni", "Ni", "Ni", "Ni", "Ni", "Ni", "Ni", "Ni", "Ni", "Ni", "Ni", "Ni", "Ni", "Ni", "Ni", "Ni", "V", "V", "V", "V", "V", "V", "V", "V", "V", "Ni", "Ni", "Ni", "Ni", "Ni", "Ni", "Ni", "Ni", "Ni", "Ni", "Ni", "Ni", "Ni", "Ni", "Ni", "Ni", "Ni", "Ni"], "cartesian_positions_angstrom": [[1.143, 1.167, -15.812], [7.385, 6.928, -15.805], [0.666, 3.545, -15.803], [-1.719, 3.198, -15.8], [-5.077, 7.608, -15.792], [1.636, 10.993, -15.793], [4.501, 8.973, -15.787], [2.586, 6.249, -15.78], [-2.206, 5.586, -15.781], [5.474, 4.217, -15.772], [-0.293, 8.294, -15.772], [3.093, 3.874, -15.77], [-0.772, 10.653, -15.77], [2.115, 8.609, -15.765], [4.969, 6.589, -15.759], [0.186, 5.929, -15.756], [-4.6, 5.242, -15.756], [-2.687, 7.97, -15.753], [0.203, 12.031, -14.063], [2.091, 2.492, -14.05], [5.941, 7.949, -14.025], [-0.767, 4.57, -14.011], [1.612, 4.883, -14.004], [-3.18, 4.225, -14.0], [-6.037, 6.25, -14.003], [6.438, 5.582, -13.987], [0.67, 9.652, -13.984], [3.082, 9.998, -13.985], [-3.635, 6.605, -13.98], [1.142, 7.243, -13.956], [-0.285, 2.175, -13.962], [4.025, 5.23, -13.954], [-1.715, 9.34, -13.95], [-1.236, 6.944, -13.949], [3.559, 7.604, -13.932], [-4.124, 8.964, -13.91], [-1.767, 3.21, -12.462], [2.968, 3.834, -12.448], [2.085, 8.637, -12.412], [1.191, 1.105, -12.39], [5.052, 6.565, -12.377], [-2.614, 7.951, -12.334], [-0.689, 10.856, -12.05], [-4.604, 5.344, -12.041], [0.164, 5.898, -12.001], [4.468, 4.798, -9.83], [-2.068, 3.207, -9.715], [2.131, 9.087, -9.681], [0.094, 4.742, -9.652], [-4.359, 4.539, -9.61], [-2.373, 9.037, -9.608], [2.326, 3.319, -9.62], [-0.112, 10.466, -9.575], [2.123, 1.556, -7.653], [-2.138, 1.58, -7.638], [4.402, 6.068, -7.551], [8.606, 6.125, -7.553], [2.23, 7.593, -7.546], [-2.2, 7.538, -7.506], [-4.398, 6.128, -7.488], [0.04, 6.173, -7.459], [-2.16, 9.162, -5.399], [-4.319, 4.581, -5.399], [2.16, 3.054, -5.399], [0.0, 10.689, -5.399], [2.16, 9.162, -5.399], [0.0, 4.581, -5.399], [-2.16, 3.054, -5.399], [4.319, 4.581, -5.399], [-8.638, 6.108, -3.239], [-2.16, 7.635, -3.239], [4.319, 6.108, -3.239], [2.16, 1.527, -3.239], [-4.319, 6.108, -3.239], [2.16, 7.635, -3.239], [0.0, 6.108, -3.239], [-2.16, 1.527, -3.239], [2.16, 3.054, -1.08], [0.0, 10.689, -1.08], [-2.16, 3.054, -1.08], [4.319, 4.581, -1.08], [-2.16, 9.162, -1.08], [-4.319, 4.581, -1.08], [2.16, 9.162, -1.08], [0.0, 4.581, -1.08], [4.319, 6.108, 1.08], [-6.478, 7.635, 1.08], [0.0, 6.108, 1.08], [-2.16, 1.527, 1.08], [-8.638, 6.108, 1.08], [-2.16, 7.635, 1.08], [-4.319, 6.108, 1.08], [2.16, 7.635, 1.08], [-2.16, 3.054, 3.239], [4.319, 4.581, 3.239], [2.16, 9.162, 3.239], [0.0, 4.581, 3.239], [2.16, 3.054, 3.239], [0.0, 10.689, 3.239], [-2.16, 9.162, 3.239], [-4.319, 4.581, 3.239], [0.0, 6.108, 5.399], [-2.16, 1.527, 5.399], [-4.319, 6.108, 5.399], [2.16, 7.635, 5.399], [4.319, 6.108, 5.399], [-6.478, 7.635, 5.399], [0.0, 0.0, 5.399], [-2.16, 7.635, 5.399], [-2.164, 3.085, 7.504], [4.34, 4.551, 7.537], [0.0, 10.63, 7.545], [-0.002, 4.573, 7.544], [2.17, 3.063, 7.546], [2.196, 9.169, 7.545], [-4.306, 4.615, 7.58], [-2.171, 9.057, 7.645], [-0.227, 6.244, 9.558], [-8.568, 6.148, 9.585], [6.492, 7.55, 9.61], [-4.138, 6.283, 9.631], [2.1, 7.512, 9.642], [4.33, 6.05, 9.69], [-6.409, 7.646, 9.75], [-2.152, 7.916, 10.022], [-4.328, 4.418, 11.555], [-0.014, 4.54, 11.617], [2.02, 9.174, 11.615], [2.343, 3.312, 11.697], [-2.142, 2.968, 11.697], [4.682, 4.521, 11.802], [-0.051, 10.965, 12.001], [-1.684, 9.916, 13.885], [1.067, 10.044, 13.904], [4.314, 5.893, 13.973], [0.566, 0.479, 13.978], [-5.043, 4.695, 14.011], [-0.375, 5.288, 14.033], [1.555, 7.8, 14.338], [-3.198, 7.174, 14.366], [-2.294, 2.423, 14.406], [2.435, 3.106, 14.454], [2.503, 9.245, 15.928], [-4.704, 8.204, 15.939], [5.344, 7.172, 15.951], [-0.875, 1.398, 15.951], [0.076, 8.874, 15.956], [-0.397, 11.216, 15.965], [-3.739, 3.469, 15.97], [2.968, 6.856, 15.974], [-1.333, 3.817, 15.974], [-6.631, 5.485, 15.97], [-2.302, 8.576, 15.979], [-1.815, 6.186, 15.991], [1.503, 1.734, 15.992], [1.037, 4.141, 15.998], [3.448, 4.49, 16.004], [0.573, 6.511, 16.017], [5.834, 4.823, 16.02], [-4.205, 5.851, 16.044], [1.046, 10.237, 17.733], [-8.082, 6.501, 17.737], [-5.184, 4.459, 17.748], [4.403, 5.852, 17.752], [6.812, 6.156, 17.755], [-2.309, 2.425, 17.753], [1.545, 7.874, 17.755], [3.925, 8.217, 17.762], [-0.39, 5.149, 17.762], [-1.344, 9.889, 17.763], [-3.266, 7.216, 17.764], [2.495, 3.095, 17.766], [-3.751, 9.576, 17.774], [-5.678, 6.833, 17.771], [0.079, 2.771, 17.772], [-2.784, 4.808, 17.775], [-0.865, 7.534, 17.78], [2.012, 5.487, 17.782], [1.052, 4.126, 19.572], [2.973, 6.849, 19.575], [-3.746, 3.452, 19.571], [-4.709, 8.203, 19.576], [5.85, 4.813, 19.57], [-0.87, 1.412, 19.571], [-1.828, 6.168, 19.573], [0.099, 8.884, 19.573], [-6.629, 5.483, 19.562], [-1.349, 3.788, 19.593], [0.574, 6.507, 19.593], [2.492, 9.224, 19.593], [1.525, 1.748, 19.591], [3.451, 4.472, 19.591], [5.37, 7.186, 19.593], [-4.228, 5.828, 19.587], [-2.308, 8.546, 19.601], [-0.386, 11.256, 19.59], [0.092, 2.772, 21.403], [2.013, 5.488, 21.403], [3.932, 8.205, 21.404], [-5.668, 6.843, 21.4], [-3.746, 9.563, 21.404], [6.811, 6.166, 21.404], [-2.786, 4.81, 21.402], [-0.866, 7.526, 21.403], [1.054, 10.24, 21.406], [-8.068, 6.503, 21.401], [2.49, 3.11, 21.401], [4.411, 5.829, 21.402], [-5.187, 4.471, 21.4], [-3.269, 7.185, 21.402], [-1.346, 9.901, 21.402], [-2.308, 2.433, 21.403], [-0.388, 5.148, 21.402], [1.533, 7.864, 21.403], [1.532, 1.754, 23.211], [3.452, 4.468, 23.212], [5.372, 7.184, 23.214], [-4.226, 5.827, 23.212], [-2.307, 8.541, 23.212], [-0.387, 11.256, 23.214], [-1.346, 3.79, 23.212], [0.573, 6.505, 23.212], [2.493, 9.22, 23.214], [-0.867, 1.415, 23.236], [1.052, 4.129, 23.234], [2.972, 6.844, 23.236], [-6.625, 5.487, 23.236], [-4.707, 8.202, 23.234], [5.851, 4.808, 23.236], [-3.746, 3.452, 23.236], [-1.827, 6.166, 23.234], [0.092, 8.88, 23.236], [-8.064, 6.507, 25.045], [2.493, 3.112, 25.044], [4.414, 5.824, 25.045], [-5.184, 4.472, 25.043], [-3.266, 7.183, 25.044], [-1.347, 9.899, 25.046], [-2.304, 2.434, 25.045], [-0.386, 5.148, 25.042], [1.531, 7.86, 25.044], [1.051, 10.238, 25.046], [-5.666, 6.846, 25.046], [-3.746, 9.557, 25.048], [3.933, 8.2, 25.046], [-2.785, 4.809, 25.046], [-0.87, 7.522, 25.046], [6.812, 6.165, 25.049], [0.094, 2.772, 25.046], [2.011, 5.483, 25.046], [-6.622, 5.495, 26.853], [-4.707, 8.197, 26.86], [5.854, 4.804, 26.862], [-3.74, 3.453, 26.852], [-1.826, 6.163, 26.858], [0.086, 8.874, 26.856], [-0.863, 1.417, 26.862], [1.053, 4.128, 26.858], [2.969, 6.834, 26.85], [-0.385, 11.257, 26.881], [1.532, 1.759, 26.883], [3.454, 4.461, 26.88], [2.491, 9.219, 26.864], [-4.223, 5.827, 26.882], [-2.31, 8.536, 26.878], [5.376, 7.18, 26.877], [-1.341, 3.791, 26.878], [0.568, 6.5, 26.882]]}, "structure_relaxed_in_r2scan": {"lattice_angstrom": [[8.638, 6.108, 0.0], [-8.638, 6.108, 0.0], [-5.859, 0.928, 44.476]], "species": ["Ni", "V", "V", "Ni", "V", "V", "V", "V", "V", "V", "V", "Ni", "Ni", "Ni", "Ni", "Ni", "Ni", "Ni", "Ni", "Ni", "Ni", "Ni", "Ni", "Ni", "Ni", "Ni", "Ni", "Ni", "Ni", "Ni", "Ni", "Ni", "Ni", "Ni", "Ni", "Ni", "As", "As", "As", "As", "As", "As", "In", "In", "In", "As", "In", "In", "As", "As", "In", "In", "As", "As", "As", "In", "In", "As", "As", "In", "In", "In", "As", "In", "As", "In", "As", "In", "As", "In", "As", "In", "As", "In", "As", "In", "As", "In", "As", "In", "As", "In", "As", "In", "As", "In", "As", "In", "As", "In", "As", "In", "As", "In", "As", "In", "As", "In", "As", "In", "As", "In", "As", "In", "As", "In", "As", "In", "As", "In", "As", "As", "As", "In", "In", "As", "In", "In", "In", "As", "In", "As", "In", "As", "As", "As", "As", "In", "In", "In", "As", "As", "In", "Ni", "In", "In", "In", "In", "As", "As", "As", "As", "Ni", "Ni", "Ni", "Ni", "Ni", "Ni", "Ni", "Ni", "Ni", "Ni", "Ni", "Ni", "Ni", "Ni", "Ni", "Ni", "Ni", "Ni", "V", "Ni", "Ni", "Ni", "V", "Ni", "Ni", "V", "Ni", "Ni", "Ni", "Ni", "V", "V", "V", "V", "V", "V", "Ni", "Ni", "Ni", "Ni", "Ni", "Ni", "Ni", "Ni", "Ni", "Ni", "Ni", "Ni", "Ni", "Ni", "Ni", "Ni", "Ni", "Ni", "Ni", "Ni", "Ni", "Ni", "Ni", "Ni", "Ni", "Ni", "Ni", "V", "V", "V", "V", "V", "V", "V", "V", "V", "Ni", "Ni", "Ni", "Ni", "Ni", "Ni", "Ni", "Ni", "Ni", "Ni", "Ni", "Ni", "Ni", "Ni", "Ni", "Ni", "Ni", "Ni", "Ni", "Ni", "Ni", "Ni", "Ni", "Ni", "Ni", "Ni", "Ni", "V", "V", "V", "V", "V", "V", "V", "V", "V", "Ni", "Ni", "Ni", "Ni", "Ni", "Ni", "Ni", "Ni", "Ni", "Ni", "Ni", "Ni", "Ni", "Ni", "Ni", "Ni", "Ni", "Ni"], "cartesian_positions_angstrom": [[1.146, 1.165, -15.796], [7.392, 6.927, -15.826], [0.67, 3.548, -15.823], [-1.714, 3.201, -15.786], [-5.069, 7.605, -15.809], [1.641, 10.993, -15.815], [4.504, 8.976, -15.806], [2.591, 6.252, -15.805], [-2.201, 5.586, -15.806], [5.48, 4.219, -15.796], [-0.287, 8.29, -15.796], [3.095, 3.872, -15.756], [-0.766, 10.65, -15.744], [2.114, 8.611, -15.742], [4.975, 6.593, -15.749], [0.192, 5.927, -15.729], [-4.596, 5.242, -15.726], [-2.681, 7.972, -15.728], [0.22, 12.04, -14.051], [2.094, 2.489, -14.051], [5.95, 7.947, -14.029], [-0.772, 4.556, -14.013], [1.619, 4.879, -14.009], [-3.172, 4.222, -14.001], [-6.039, 6.253, -13.994], [6.444, 5.585, -13.991], [0.677, 9.653, -13.985], [3.081, 9.989, -13.984], [-3.622, 6.616, -13.976], [1.156, 7.247, -13.958], [-0.28, 2.172, -13.961], [4.034, 5.234, -13.956], [-1.714, 9.334, -13.949], [-1.235, 6.943, -13.95], [3.57, 7.604, -13.928], [-4.122, 8.971, -13.916], [-1.779, 3.2, -12.46], [2.956, 3.84, -12.45], [2.079, 8.639, -12.408], [1.206, 1.122, -12.384], [5.081, 6.56, -12.386], [-2.6, 7.952, -12.325], [-0.697, 10.864, -12.053], [-4.597, 5.344, -12.049], [0.182, 5.871, -12.018], [4.422, 4.8, -9.82], [-2.085, 3.194, -9.745], [2.122, 9.091, -9.705], [0.075, 4.742, -9.659], [-4.374, 4.546, -9.609], [-2.415, 9.03, -9.647], [2.295, 3.281, -9.688], [-0.143, 10.445, -9.568], [2.11, 1.561, -7.639], [-2.14, 1.589, -7.619], [4.406, 6.067, -7.566], [8.6, 6.118, -7.579], [2.232, 7.604, -7.535], [-2.203, 7.552, -7.499], [-4.402, 6.138, -7.503], [0.039, 6.178, -7.479], [-2.16, 9.162, -5.399], [-4.319, 4.581, -5.399], [2.16, 3.054, -5.399], [0.0, 10.689, -5.399], [2.16, 9.162, -5.399], [0.0, 4.581, -5.399], [-2.16, 3.054, -5.399], [4.319, 4.581, -5.399], [-8.638, 6.108, -3.239], [-2.16, 7.635, -3.239], [4.319, 6.108, -3.239], [2.16, 1.527, -3.239], [-4.319, 6.108, -3.239], [2.16, 7.635, -3.239], [0.0, 6.108, -3.239], [-2.16, 1.527, -3.239], [2.16, 3.054, -1.08], [0.0, 10.689, -1.08], [-2.16, 3.054, -1.08], [4.319, 4.581, -1.08], [-2.16, 9.162, -1.08], [-4.319, 4.581, -1.08], [2.16, 9.162, -1.08], [0.0, 4.581, -1.08], [4.319, 6.108, 1.08], [-6.478, 7.635, 1.08], [0.0, 6.108, 1.08], [-2.16, 1.527, 1.08], [-8.638, 6.108, 1.08], [-2.16, 7.635, 1.08], [-4.319, 6.108, 1.08], [2.16, 7.635, 1.08], [-2.16, 3.054, 3.239], [4.319, 4.581, 3.239], [2.16, 9.162, 3.239], [0.0, 4.581, 3.239], [2.16, 3.054, 3.239], [0.0, 10.689, 3.239], [-2.16, 9.162, 3.239], [-4.319, 4.581, 3.239], [0.0, 6.108, 5.399], [-2.16, 1.527, 5.399], [-4.319, 6.108, 5.399], [2.16, 7.635, 5.399], [4.319, 6.108, 5.399], [-6.478, 7.635, 5.399], [0.0, 0.0, 5.399], [-2.16, 7.635, 5.399], [-2.168, 3.092, 7.519], [4.334, 4.562, 7.525], [-0.007, 10.638, 7.524], [-0.004, 4.576, 7.533], [2.171, 3.06, 7.566], [2.191, 9.18, 7.548], [-4.309, 4.63, 7.58], [-2.177, 9.067, 7.654], [-0.238, 6.238, 9.571], [-8.572, 6.139, 9.594], [6.492, 7.561, 9.594], [-4.159, 6.29, 9.672], [2.079, 7.527, 9.618], [4.315, 6.075, 9.69], [-6.427, 7.665, 9.76], [-2.157, 7.93, 10.024], [-4.35, 4.405, 11.557], [-0.031, 4.543, 11.617], [1.985, 9.185, 11.603], [2.353, 3.363, 11.717], [-2.151, 2.962, 11.714], [4.703, 4.542, 11.766], [-0.077, 11.043, 12.024], [-1.625, 9.926, 13.956], [1.079, 10.021, 13.856], [4.341, 5.849, 13.994], [0.593, 0.464, 14.011], [-5.036, 4.679, 14.038], [-0.369, 5.264, 14.055], [1.569, 7.794, 14.336], [-3.194, 7.163, 14.372], [-2.29, 2.41, 14.392], [2.421, 3.099, 14.442], [2.503, 9.23, 15.941], [-4.701, 8.197, 15.943], [5.359, 7.172, 15.947], [-0.875, 1.4, 15.953], [0.101, 8.877, 15.964], [-0.392, 11.228, 15.983], [-3.725, 3.456, 15.972], [2.966, 6.849, 15.962], [-1.338, 3.8, 15.978], [-6.623, 5.477, 15.982], [-2.303, 8.549, 15.983], [-1.816, 6.18, 15.991], [1.517, 1.735, 15.999], [1.042, 4.13, 16.003], [3.44, 4.47, 16.006], [0.586, 6.518, 16.01], [5.832, 4.813, 16.011], [-4.192, 5.853, 16.049], [1.045, 10.243, 17.757], [-8.074, 6.503, 17.727], [-5.178, 4.452, 17.734], [4.409, 5.843, 17.723], [6.817, 6.145, 17.762], [-2.305, 2.422, 17.736], [1.548, 7.879, 17.735], [3.935, 8.207, 17.773], [-0.385, 5.142, 17.733], [-1.349, 9.885, 17.748], [-3.257, 7.216, 17.753], [2.489, 3.094, 17.753], [-3.749, 9.574, 17.785], [-5.671, 6.825, 17.782], [0.087, 2.767, 17.791], [-2.784, 4.805, 17.79], [-0.854, 7.53, 17.792], [2.018, 5.487, 17.796], [1.053, 4.126, 19.567], [2.976, 6.847, 19.568], [-3.742, 3.448, 19.566], [-4.705, 8.2, 19.571], [5.852, 4.81, 19.565], [-0.868, 1.408, 19.565], [-1.823, 6.164, 19.567], [0.101, 8.88, 19.57], [-6.626, 5.482, 19.559], [-1.344, 3.786, 19.59], [0.577, 6.504, 19.589], [2.498, 9.22, 19.593], [1.53, 1.747, 19.592], [3.454, 4.469, 19.586], [5.374, 7.181, 19.594], [-4.224, 5.825, 19.585], [-2.302, 8.544, 19.602], [-0.384, 11.253, 19.591], [0.094, 2.77, 21.396], [2.015, 5.485, 21.398], [3.935, 8.202, 21.399], [-5.666, 6.838, 21.395], [-3.743, 9.562, 21.399], [6.813, 6.161, 21.397], [-2.783, 4.807, 21.398], [-0.863, 7.521, 21.397], [1.058, 10.239, 21.399], [-8.066, 6.504, 21.41], [2.497, 3.108, 21.41], [4.413, 5.828, 21.41], [-5.182, 4.466, 21.41], [-3.266, 7.184, 21.41], [-1.34, 9.897, 21.412], [-2.304, 2.43, 21.411], [-0.384, 5.146, 21.411], [1.537, 7.863, 21.412], [1.535, 1.752, 23.214], [3.455, 4.468, 23.215], [5.375, 7.182, 23.217], [-4.223, 5.825, 23.215], [-2.304, 8.54, 23.216], [-0.384, 11.254, 23.217], [-1.343, 3.789, 23.215], [0.576, 6.503, 23.214], [2.496, 9.219, 23.218], [-0.864, 1.412, 23.24], [1.055, 4.127, 23.238], [2.976, 6.842, 23.241], [-6.623, 5.486, 23.241], [-4.703, 8.2, 23.237], [5.855, 4.808, 23.242], [-3.742, 3.45, 23.24], [-1.824, 6.164, 23.239], [0.096, 8.879, 23.241], [-8.062, 6.505, 25.056], [2.495, 3.11, 25.054], [4.416, 5.822, 25.057], [-5.181, 4.472, 25.056], [-3.265, 7.18, 25.056], [-1.345, 9.898, 25.057], [-2.302, 2.432, 25.057], [-0.383, 5.147, 25.056], [1.532, 7.857, 25.057], [1.056, 10.236, 25.043], [-5.664, 6.847, 25.041], [-3.743, 9.555, 25.044], [3.935, 8.2, 25.041], [-2.779, 4.805, 25.042], [-0.868, 7.524, 25.041], [6.815, 6.165, 25.044], [0.096, 2.772, 25.043], [2.015, 5.48, 25.041], [-6.62, 5.496, 26.864], [-4.706, 8.197, 26.871], [5.856, 4.805, 26.875], [-3.738, 3.452, 26.865], [-1.824, 6.164, 26.87], [0.089, 8.877, 26.869], [-0.861, 1.417, 26.875], [1.057, 4.128, 26.87], [2.971, 6.833, 26.86], [-0.385, 11.258, 26.894], [1.535, 1.758, 26.893], [3.455, 4.461, 26.891], [2.494, 9.218, 26.878], [-4.221, 5.827, 26.896], [-2.307, 8.536, 26.893], [5.378, 7.18, 26.89], [-1.339, 3.791, 26.894], [0.571, 6.5, 26.895]]}}, {"contact_face": "(100)", "contact_strains_percent": [4.9, 1.1], "area_angstrom2": 79.1, "formula": "As39In40Ni73V23", "electron_barrier_eV": -0.38, "hole_barrier_eV": 0.63, "interface_energy_J_per_m2": 0.95, "k_mesh": [4, 4, 1], "largest_force_eV_per_angstrom": 0.042, "relaxation_settled": true, "thickest_mixed_layer_angstrom": 1.6, "contact_atoms": 96, "contact_atoms_over_3.6_angstrom_from_the_semiconductors": 57, "structure_from_the_learned_potential": {"lattice_angstrom": [[4.319, 6.108, 0.0], [-8.638, 6.108, 0.0], [-0.573, 2.118, 41.778]], "species": ["Ni", "Ni", "Ni", "Ni", "Ni", "Ni", "Ni", "Ni", "Ni", "V", "V", "V", "V", "V", "Ni", "V", "Ni", "Ni", "Ni", "Ni", "Ni", "Ni", "Ni", "Ni", "As", "As", "As", "Ni", "In", "In", "In", "As", "In", "In", "In", "As", "As", "As", "In", "As", "As", "In", "In", "As", "In", "As", "In", "In", "As", "In", "As", "In", "As", "In", "As", "In", "As", "In", "As", "In", "As", "In", "As", "In", "As", "In", "As", "In", "As", "In", "As", "In", "As", "In", "As", "In", "As", "In", "As", "In", "As", "In", "As", "In", "As", "In", "In", "As", "As", "As", "In", "As", "In", "As", "In", "In", "As", "In", "In", "In", "As", "As", "Ni", "In", "Ni", "Ni", "As", "Ni", "Ni", "Ni", "Ni", "Ni", "Ni", "V", "V", "V", "Ni", "Ni", "Ni", "Ni", "Ni", "V", "Ni", "V", "Ni", "Ni", "Ni", "V", "V", "V", "Ni", "Ni", "Ni", "Ni", "Ni", "Ni", "Ni", "Ni", "Ni", "V", "V", "V", "Ni", "Ni", "Ni", "Ni", "Ni", "Ni", "Ni", "Ni", "Ni", "V", "V", "V", "Ni", "Ni", "Ni", "Ni", "Ni", "Ni", "Ni", "Ni", "Ni", "V", "V", "V", "Ni", "Ni", "Ni", "Ni", "Ni", "Ni", "Ni", "Ni", "Ni"], "cartesian_positions_angstrom": [[-5.702, 9.947, -17.767], [-7.823, 6.938, -17.754], [-4.945, 4.879, -17.75], [0.044, 5.862, -17.744], [-2.139, 2.824, -17.73], [-5.335, 7.407, -17.754], [0.415, 3.35, -17.748], [-2.813, 7.928, -17.723], [-2.469, 5.38, -17.719], [-3.17, 10.442, -17.713], [2.555, 6.398, -17.716], [-0.302, 8.428, -17.681], [-1.027, 4.348, -16.143], [-6.73, 8.486, -16.132], [-4.635, 11.469, -16.136], [-3.943, 6.423, -16.102], [-0.65, 1.875, -16.081], [-6.398, 5.864, -16.071], [-1.703, 9.482, -16.031], [-4.318, 8.909, -16.044], [1.116, 7.374, -16.035], [-1.448, 6.873, -16.021], [1.524, 4.779, -16.017], [-3.486, 3.916, -15.994], [-7.945, 6.817, -14.634], [0.061, 5.83, -14.52], [-4.972, 4.826, -14.402], [-5.553, 7.435, -14.27], [-2.79, 8.159, -14.119], [-2.133, 2.755, -14.112], [-5.527, 10.11, -13.923], [-6.546, 7.674, -12.005], [4.213, 5.98, -11.978], [0.035, 6.229, -11.821], [-4.517, 6.045, -11.783], [-2.123, 1.608, -11.78], [-2.266, 7.49, -11.692], [0.075, 4.586, -9.764], [-6.408, 9.142, -9.765], [-4.309, 10.718, -9.705], [-4.355, 4.492, -9.695], [-2.105, 3.126, -9.653], [-2.223, 9.145, -9.623], [-6.478, 7.645, -7.585], [0.029, 6.1, -7.561], [2.171, 7.647, -7.557], [-4.347, 6.095, -7.551], [4.324, 6.124, -7.534], [-2.164, 7.58, -7.529], [-2.16, 9.162, -5.399], [-4.319, 4.581, -5.399], [-6.478, 9.162, -5.399], [-4.319, 10.689, -5.399], [-2.16, 3.054, -5.399], [0.0, 4.581, -5.399], [-4.319, 6.108, -3.239], [-2.16, 7.635, -3.239], [-8.638, 6.108, -3.239], [-6.478, 7.635, -3.239], [0.0, 6.108, -3.239], [-2.16, 1.527, -3.239], [-2.16, 9.162, -1.08], [-4.319, 4.581, -1.08], [-6.478, 9.162, -1.08], [-4.319, 10.689, -1.08], [-2.16, 3.054, -1.08], [0.0, 4.581, -1.08], [-4.319, 6.108, 1.08], [-2.16, 7.635, 1.08], [-8.638, 6.108, 1.08], [-6.478, 7.635, 1.08], [0.0, 6.108, 1.08], [-2.16, 1.527, 1.08], [-2.16, 9.162, 3.239], [-4.319, 4.581, 3.239], [-6.478, 9.162, 3.239], [-4.319, 10.689, 3.239], [-2.16, 3.054, 3.239], [0.0, 4.581, 3.239], [-4.319, 6.108, 5.399], [-2.16, 7.635, 5.399], [-8.638, 6.108, 5.399], [-6.478, 7.635, 5.399], [0.0, 6.108, 5.399], [-2.16, 1.527, 5.399], [2.1, 3.116, 7.468], [-2.127, 9.229, 7.499], [-0.051, 4.578, 7.537], [-4.348, 10.658, 7.569], [-4.253, 4.57, 7.589], [-2.152, 2.931, 7.647], [-6.573, 7.536, 9.528], [-4.282, 6.239, 9.62], [-2.083, 7.692, 9.622], [4.132, 6.075, 9.693], [0.022, 6.058, 9.724], [-2.208, 1.632, 9.988], [-0.747, 3.973, 11.574], [-1.918, 8.904, 11.932], [-6.874, 8.199, 11.991], [-4.753, 11.025, 12.268], [-4.186, 5.946, 12.344], [-6.633, 5.449, 12.343], [-2.407, 2.341, 13.469], [-2.661, 4.948, 13.837], [0.195, 2.911, 13.845], [-0.11, 5.561, 13.881], [-3.077, 7.471, 13.895], [-5.851, 9.563, 13.905], [2.432, 5.93, 13.906], [-3.377, 10.009, 13.943], [-5.568, 7.0, 13.954], [-0.593, 7.982, 13.981], [-5.191, 4.361, 14.009], [-8.088, 6.511, 14.016], [-4.472, 8.51, 15.582], [-6.638, 5.454, 15.606], [-0.898, 1.426, 15.584], [-3.717, 3.402, 15.598], [-1.214, 3.961, 15.594], [-7.002, 8.043, 15.602], [1.338, 4.412, 15.627], [-4.112, 5.925, 15.619], [-1.667, 6.494, 15.641], [0.948, 6.974, 15.63], [-1.984, 9.002, 15.641], [-4.814, 11.072, 15.644], [-2.302, 2.409, 17.311], [-5.161, 4.407, 17.287], [-8.104, 6.518, 17.285], [0.21, 2.936, 17.294], [-2.66, 4.942, 17.3], [-5.555, 6.99, 17.282], [2.365, 5.963, 17.304], [-0.515, 7.983, 17.293], [-3.398, 10.035, 17.312], [-0.149, 5.458, 17.308], [-3.055, 7.487, 17.324], [-5.901, 9.529, 17.321], [-1.588, 6.472, 18.975], [-4.477, 8.512, 18.983], [1.285, 4.447, 18.983], [0.934, 6.992, 18.991], [-1.941, 9.027, 18.977], [-4.821, 11.077, 18.99], [-1.234, 3.926, 18.992], [-4.123, 5.948, 18.978], [-7.001, 7.996, 18.982], [-3.75, 3.411, 18.988], [-6.631, 5.462, 18.965], [-0.876, 1.392, 18.995], [-5.2, 4.441, 20.665], [-8.061, 6.473, 20.675], [-2.316, 2.407, 20.687], [-2.669, 4.956, 20.667], [-5.544, 6.991, 20.661], [0.215, 2.923, 20.674], [-0.527, 7.992, 20.67], [-3.387, 10.031, 20.66], [2.363, 5.961, 20.676], [-3.032, 7.491, 20.662], [-5.908, 9.528, 20.67], [-0.159, 5.458, 20.68], [-4.457, 8.514, 22.323], [1.283, 4.437, 22.316], [-1.612, 6.476, 22.337], [-1.95, 9.032, 22.364], [-4.811, 11.064, 22.347], [0.93, 6.998, 22.351], [-4.119, 5.954, 22.348], [-6.988, 7.985, 22.353], [-1.252, 3.924, 22.365], [-6.618, 5.453, 22.356], [-0.864, 1.394, 22.358], [-3.77, 3.421, 22.351]]}, "structure_relaxed_in_r2scan": {"lattice_angstrom": [[4.319, 6.108, 0.0], [-8.638, 6.108, 0.0], [-0.571, 2.103, 41.774]], "species": ["Ni", "Ni", "Ni", "Ni", "Ni", "Ni", "Ni", "Ni", "Ni", "V", "V", "V", "V", "V", "Ni", "V", "Ni", "Ni", "Ni", "Ni", "Ni", "Ni", "Ni", "Ni", "As", "As", "As", "Ni", "In", "In", "In", "As", "In", "In", "In", "As", "As", "As", "In", "As", "As", "In", "In", "As", "In", "As", "In", "In", "As", "In", "As", "In", "As", "In", "As", "In", "As", "In", "As", "In", "As", "In", "As", "In", "As", "In", "As", "In", "As", "In", "As", "In", "As", "In", "As", "In", "As", "In", "As", "In", "As", "In", "As", "In", "As", "In", "In", "As", "As", "As", "In", "As", "In", "As", "In", "In", "As", "In", "In", "In", "As", "As", "Ni", "In", "Ni", "Ni", "As", "Ni", "Ni", "Ni", "Ni", "Ni", "Ni", "V", "V", "V", "Ni", "Ni", "Ni", "Ni", "Ni", "V", "Ni", "V", "Ni", "Ni", "Ni", "V", "V", "V", "Ni", "Ni", "Ni", "Ni", "Ni", "Ni", "Ni", "Ni", "Ni", "V", "V", "V", "Ni", "Ni", "Ni", "Ni", "Ni", "Ni", "Ni", "Ni", "Ni", "V", "V", "V", "Ni", "Ni", "Ni", "Ni", "Ni", "Ni", "Ni", "Ni", "Ni", "V", "V", "V", "Ni", "Ni", "Ni", "Ni", "Ni", "Ni", "Ni", "Ni", "Ni"], "cartesian_positions_angstrom": [[-5.703, 9.968, -17.756], [-7.822, 6.945, -17.754], [-4.942, 4.892, -17.736], [0.048, 5.88, -17.742], [-2.155, 2.834, -17.719], [-5.335, 7.405, -17.749], [0.41, 3.376, -17.759], [-2.811, 7.942, -17.709], [-2.457, 5.393, -17.717], [-3.165, 10.452, -17.715], [2.551, 6.405, -17.723], [-0.305, 8.437, -17.682], [-1.05, 4.334, -16.145], [-6.73, 8.52, -16.14], [-4.626, 11.486, -16.136], [-3.922, 6.451, -16.105], [-0.652, 1.862, -16.121], [-6.401, 5.873, -16.067], [-1.699, 9.507, -16.028], [-4.315, 8.932, -16.059], [1.109, 7.374, -16.033], [-1.419, 6.888, -16.024], [1.517, 4.825, -16.024], [-3.511, 3.907, -15.999], [-7.956, 6.857, -14.653], [0.048, 5.825, -14.523], [-4.95, 4.846, -14.407], [-5.537, 7.446, -14.294], [-2.775, 8.185, -14.134], [-2.109, 2.746, -14.131], [-5.539, 10.12, -13.948], [-6.572, 7.636, -12.007], [4.178, 5.93, -12.022], [0.022, 6.242, -11.844], [-4.534, 6.03, -11.783], [-2.127, 1.611, -11.789], [-2.293, 7.483, -11.7], [0.09, 4.583, -9.772], [-6.389, 9.108, -9.793], [-4.311, 10.72, -9.694], [-4.352, 4.478, -9.677], [-2.092, 3.121, -9.661], [-2.231, 9.138, -9.632], [-6.481, 7.655, -7.571], [0.03, 6.091, -7.584], [2.175, 7.647, -7.55], [-4.355, 6.094, -7.564], [4.33, 6.118, -7.541], [-2.164, 7.579, -7.523], [-2.16, 9.162, -5.399], [-4.319, 4.581, -5.399], [-6.478, 9.162, -5.399], [-4.319, 10.689, -5.399], [-2.16, 3.054, -5.399], [0.0, 4.581, -5.399], [-4.319, 6.108, -3.239], [-2.16, 7.635, -3.239], [-8.638, 6.108, -3.239], [-6.478, 7.635, -3.239], [0.0, 6.108, -3.239], [-2.16, 1.527, -3.239], [-2.16, 9.162, -1.08], [-4.319, 4.581, -1.08], [-6.478, 9.162, -1.08], [-4.319, 10.689, -1.08], [-2.16, 3.054, -1.08], [0.0, 4.581, -1.08], [-4.319, 6.108, 1.08], [-2.16, 7.635, 1.08], [-8.638, 6.108, 1.08], [-6.478, 7.635, 1.08], [0.0, 6.108, 1.08], [-2.16, 1.527, 1.08], [-2.16, 9.162, 3.239], [-4.319, 4.581, 3.239], [-6.478, 9.162, 3.239], [-4.319, 10.689, 3.239], [-2.16, 3.054, 3.239], [0.0, 4.581, 3.239], [-4.319, 6.108, 5.399], [-2.16, 7.635, 5.399], [-8.638, 6.108, 5.399], [-6.478, 7.635, 5.399], [0.0, 6.108, 5.399], [-2.16, 1.527, 5.399], [2.094, 3.115, 7.489], [-2.126, 9.234, 7.508], [-0.057, 4.594, 7.529], [-4.351, 10.67, 7.562], [-4.251, 4.579, 7.579], [-2.146, 2.93, 7.658], [-6.584, 7.533, 9.536], [-4.289, 6.245, 9.639], [-2.101, 7.706, 9.624], [4.117, 6.08, 9.716], [-0.001, 6.059, 9.765], [-2.219, 1.657, 10.005], [-0.781, 3.95, 11.579], [-1.906, 8.906, 11.938], [-6.857, 8.203, 12.01], [-4.749, 11.045, 12.283], [-4.187, 5.938, 12.351], [-6.628, 5.438, 12.314], [-2.407, 2.343, 13.496], [-2.659, 4.964, 13.836], [0.206, 2.937, 13.845], [-0.114, 5.531, 13.888], [-3.085, 7.473, 13.887], [-5.836, 9.565, 13.904], [2.433, 5.924, 13.916], [-3.386, 10.018, 13.942], [-5.551, 6.993, 13.947], [-0.587, 7.964, 13.967], [-5.195, 4.332, 13.991], [-8.088, 6.525, 14.015], [-4.467, 8.504, 15.566], [-6.625, 5.458, 15.596], [-0.898, 1.414, 15.597], [-3.726, 3.402, 15.613], [-1.21, 3.977, 15.615], [-6.995, 8.032, 15.589], [1.352, 4.407, 15.634], [-4.111, 5.927, 15.612], [-1.67, 6.498, 15.645], [0.937, 6.956, 15.65], [-1.988, 9.003, 15.627], [-4.799, 11.067, 15.648], [-2.302, 2.404, 17.317], [-5.163, 4.408, 17.286], [-8.092, 6.512, 17.284], [0.214, 2.931, 17.288], [-2.665, 4.938, 17.302], [-5.551, 6.993, 17.279], [2.37, 5.96, 17.306], [-0.52, 7.983, 17.288], [-3.394, 10.028, 17.305], [-0.148, 5.456, 17.328], [-3.056, 7.485, 17.319], [-5.898, 9.526, 17.318], [-1.59, 6.471, 18.976], [-4.475, 8.511, 18.978], [1.287, 4.44, 18.988], [0.935, 6.99, 18.988], [-1.943, 9.029, 18.978], [-4.817, 11.074, 18.984], [-1.231, 3.923, 18.989], [-4.126, 5.947, 18.974], [-6.999, 7.993, 18.98], [-3.752, 3.412, 18.987], [-6.631, 5.46, 18.967], [-0.868, 1.39, 18.993], [-5.201, 4.444, 20.663], [-8.058, 6.467, 20.673], [-2.312, 2.406, 20.679], [-2.668, 4.959, 20.667], [-5.542, 6.987, 20.661], [0.218, 2.926, 20.68], [-0.529, 7.987, 20.667], [-3.39, 10.03, 20.665], [2.366, 5.957, 20.675], [-3.033, 7.492, 20.663], [-5.904, 9.527, 20.675], [-0.156, 5.459, 20.678], [-4.456, 8.509, 22.322], [1.291, 4.433, 22.323], [-1.612, 6.481, 22.328], [-1.952, 9.033, 22.363], [-4.81, 11.06, 22.355], [0.931, 6.995, 22.343], [-4.117, 5.955, 22.351], [-6.981, 7.983, 22.35], [-1.258, 3.923, 22.368], [-6.614, 5.457, 22.355], [-0.861, 1.391, 22.354], [-3.77, 3.417, 22.343]]}}, {"contact_face": "(103)", "contact_strains_percent": [-1.0, -3.6], "area_angstrom2": 105.5, "formula": "As52In49Ni90V25", "electron_barrier_eV": -0.5, "hole_barrier_eV": 0.75, "interface_energy_J_per_m2": 0.98, "rough_electron_barriers_at_the_semiconductors_upper_and_lower_faces_from_the_field_in_its_middle_eV": [-0.42, -0.58], "k_mesh": [4, 4, 1], "largest_force_eV_per_angstrom": 0.036, "relaxation_settled": true, "thickest_mixed_layer_angstrom": 0.0, "contact_atoms": 115, "contact_atoms_over_3.6_angstrom_from_the_semiconductors": 61, "structure_from_the_learned_potential": {"lattice_angstrom": [[8.638, 6.108, 0.0], [-8.638, 6.108, 0.0], [-0.307, -4.206, 37.797]], "species": ["Ni", "Ni", "Ni", "Ni", "Ni", "Ni", "Ni", "Ni", "Ni", "Ni", "Ni", "Ni", "Ni", "Ni", "Ni", "V", "V", "V", "V", "V", "Ni", "Ni", "Ni", "Ni", "Ni", "Ni", "Ni", "Ni", "Ni", "Ni", "Ni", "Ni", "Ni", "Ni", "Ni", "As", "As", "As", "As", "In", "As", "As", "As", "In", "In", "In", "In", "As", "In", "In", "As", "As", "As", "In", "In", "As", "In", "As", "As", "In", "In", "In", "As", "In", "As", "In", "As", "In", "As", "In", "As", "In", "As", "In", "As", "In", "As", "In", "As", "In", "As", "In", "As", "In", "As", "In", "As", "In", "As", "In", "As", "In", "As", "In", "As", "In", "As", "In", "As", "In", "As", "In", "As", "In", "As", "In", "As", "In", "As", "In", "As", "As", "As", "In", "In", "As", "In", "In", "As", "In", "In", "In", "As", "As", "As", "As", "In", "As", "As", "As", "As", "In", "In", "In", "In", "As", "Ni", "Ni", "Ni", "Ni", "Ni", "Ni", "Ni", "Ni", "Ni", "Ni", "Ni", "Ni", "Ni", "Ni", "Ni", "V", "V", "V", "V", "V", "Ni", "Ni", "Ni", "Ni", "Ni", "Ni", "Ni", "Ni", "Ni", "Ni", "Ni", "Ni", "Ni", "Ni", "Ni", "V", "V", "V", "V", "V", "Ni", "Ni", "Ni", "Ni", "Ni", "Ni", "Ni", "Ni", "Ni", "Ni", "Ni", "Ni", "Ni", "Ni", "Ni", "V", "V", "V", "V", "V", "Ni", "Ni", "Ni", "Ni", "Ni", "Ni", "Ni", "Ni", "Ni", "Ni", "Ni", "Ni", "Ni", "Ni", "Ni", "V", "V", "V", "V", "V"], "cartesian_positions_angstrom": [[-4.062, 9.102, -16.738], [-2.327, 2.973, -16.74], [-0.569, 9.108, -16.716], [1.108, 2.976, -16.722], [2.877, 9.082, -16.718], [-4.04, 6.743, -16.241], [-7.484, 6.717, -16.238], [6.315, 6.706, -16.227], [2.834, 6.728, -16.221], [-0.602, 6.741, -16.203], [2.822, 4.344, -15.776], [-0.636, 4.34, -15.762], [-2.317, 10.456, -15.747], [-4.034, 4.339, -15.738], [1.186, 10.44, -15.741], [-2.297, 8.152, -15.308], [4.616, 8.084, -15.287], [-0.636, 1.966, -15.274], [-5.783, 8.13, -15.205], [1.138, 8.118, -15.213], [-0.6, 11.8, -14.849], [4.588, 5.735, -14.827], [-2.372, 5.74, -14.771], [-5.685, 5.786, -14.751], [1.083, 5.765, -14.766], [4.588, 3.461, -14.163], [2.973, 9.408, -14.078], [-2.343, 3.302, -14.054], [0.984, 3.334, -14.053], [-0.544, 9.525, -14.009], [-3.961, 7.234, -13.808], [1.062, 0.968, -13.781], [6.34, 6.984, -13.697], [2.896, 7.026, -13.683], [-0.68, 7.17, -13.651], [1.33, 10.932, -13.447], [2.726, 4.719, -13.438], [-0.703, 4.895, -13.41], [-2.405, 8.69, -12.771], [-4.026, 5.023, -12.684], [4.628, 8.307, -12.64], [-0.609, 2.168, -12.573], [1.233, 8.148, -12.556], [-5.793, 8.001, -12.215], [-0.878, 11.574, -12.053], [4.886, 5.515, -12.025], [-0.758, 6.662, -11.056], [-4.296, 4.641, -9.951], [2.122, 9.22, -9.927], [2.293, 2.99, -9.728], [-0.054, 10.715, -9.71], [0.145, 4.6, -9.647], [4.472, 4.501, -9.647], [-2.046, 8.96, -9.635], [-2.092, 3.272, -9.493], [2.18, 7.701, -7.69], [-4.348, 6.046, -7.596], [-6.466, 7.619, -7.567], [6.478, 7.62, -7.574], [4.307, 6.122, -7.548], [0.006, 0.017, -7.526], [0.074, 6.12, -7.479], [-2.164, 7.52, -7.458], [-2.16, 9.162, -5.399], [-4.319, 4.581, -5.399], [2.16, 3.054, -5.399], [0.0, 10.689, -5.399], [2.16, 9.162, -5.399], [0.0, 4.581, -5.399], [-2.16, 3.054, -5.399], [4.319, 4.581, -5.399], [-8.638, 6.108, -3.239], [-2.16, 7.635, -3.239], [4.319, 6.108, -3.239], [2.16, 1.527, -3.239], [-4.319, 6.108, -3.239], [2.16, 7.635, -3.239], [0.0, 6.108, -3.239], [-2.16, 1.527, -3.239], [2.16, 3.054, -1.08], [0.0, 10.689, -1.08], [-2.16, 3.054, -1.08], [4.319, 4.581, -1.08], [-2.16, 9.162, -1.08], [-4.319, 4.581, -1.08], [2.16, 9.162, -1.08], [0.0, 4.581, -1.08], [4.319, 6.108, 1.08], [-6.478, 7.635, 1.08], [0.0, 6.108, 1.08], [-2.16, 1.527, 1.08], [-8.638, 6.108, 1.08], [-2.16, 7.635, 1.08], [-4.319, 6.108, 1.08], [2.16, 7.635, 1.08], [-2.16, 3.054, 3.239], [4.319, 4.581, 3.239], [2.16, 9.162, 3.239], [0.0, 4.581, 3.239], [2.16, 3.054, 3.239], [0.0, 10.689, 3.239], [-2.16, 9.162, 3.239], [-4.319, 4.581, 3.239], [0.0, 6.108, 5.399], [-2.16, 1.527, 5.399], [-4.319, 6.108, 5.399], [2.16, 7.635, 5.399], [4.319, 6.108, 5.399], [-6.478, 7.635, 5.399], [0.0, 0.0, 5.399], [-2.16, 7.635, 5.399], [0.02, 10.596, 7.477], [4.284, 4.449, 7.5], [-2.256, 3.15, 7.493], [2.273, 9.228, 7.506], [0.004, 4.515, 7.527], [-2.14, 9.129, 7.535], [2.11, 2.947, 7.591], [-4.321, 4.759, 7.725], [4.284, 6.116, 9.468], [8.517, 6.068, 9.507], [0.112, 6.163, 9.531], [6.414, 7.639, 9.583], [2.23, 7.731, 9.683], [-2.025, 7.703, 9.743], [2.016, 1.473, 9.818], [-4.28, 6.27, 10.03], [-2.754, 4.906, 12.0], [-0.741, 11.083, 12.003], [0.783, 5.01, 12.035], [4.288, 5.19, 12.099], [-2.548, 2.206, 12.119], [-0.998, 8.352, 12.132], [0.911, 2.238, 12.152], [2.539, 8.586, 12.212], [-4.394, 8.327, 12.753], [-4.444, 6.072, 13.036], [-0.992, 6.056, 13.148], [2.49, 6.151, 13.174], [6.131, 6.062, 13.186], [-7.76, 6.054, 13.209], [2.617, 3.798, 13.466], [-2.707, 9.862, 13.495], [-0.843, 3.731, 13.512], [0.72, 9.83, 13.531], [-4.271, 3.734, 13.535], [4.317, 7.463, 14.047], [0.75, 7.483, 14.088], [-0.842, 1.398, 14.118], [-2.652, 7.478, 14.131], [-6.102, 7.484, 14.138], [-6.078, 5.044, 14.502], [-2.644, 5.098, 14.624], [0.809, 5.114, 14.638], [4.284, 5.145, 14.661], [-0.882, 11.215, 14.653], [2.55, 8.853, 15.01], [-2.595, 2.753, 15.08], [-0.953, 8.869, 15.101], [0.861, 2.779, 15.106], [-4.371, 8.884, 15.132], [-4.383, 6.484, 15.563], [2.542, 6.521, 15.582], [6.031, 6.513, 15.591], [-0.923, 6.501, 15.594], [-7.788, 6.502, 15.606], [-4.366, 4.11, 16.06], [0.835, 10.219, 16.062], [-0.899, 4.129, 16.087], [2.553, 4.15, 16.096], [-2.638, 10.248, 16.1], [0.813, 7.878, 16.552], [4.286, 7.876, 16.539], [-2.655, 7.872, 16.584], [-0.876, 1.77, 16.57], [-6.088, 7.886, 16.6], [0.82, 5.519, 17.086], [4.283, 5.521, 17.088], [-2.645, 5.504, 17.082], [7.749, 5.505, 17.086], [-6.083, 5.496, 17.056], [0.826, 3.147, 17.586], [4.274, 3.143, 17.583], [-2.631, 3.135, 17.554], [-0.899, 9.242, 17.562], [2.556, 9.235, 17.547], [-0.907, 6.872, 18.082], [2.556, 6.875, 18.079], [-4.368, 6.87, 18.082], [6.014, 6.875, 18.082], [0.827, 0.764, 18.086], [0.831, 10.608, 18.572], [-4.368, 4.504, 18.569], [6.011, 4.503, 18.572], [-0.902, 4.514, 18.579], [2.549, 4.512, 18.584], [0.834, 8.253, 19.056], [4.282, 8.257, 19.053], [-2.633, 8.248, 19.063], [-0.903, 2.149, 19.07], [2.544, 2.146, 19.078], [0.84, 5.888, 19.585], [4.285, 5.877, 19.577], [-2.63, 5.88, 19.58], [7.732, 5.878, 19.576], [-6.1, 5.88, 19.571], [-0.902, 9.607, 20.06], [2.551, 9.62, 20.088], [4.278, 3.499, 20.062], [-2.624, 3.516, 20.059], [0.822, 3.515, 20.095], [0.798, 1.137, 20.553], [-4.364, 7.241, 20.564], [5.993, 7.252, 20.564], [-0.89, 7.243, 20.553], [2.585, 7.244, 20.563]]}, "structure_relaxed_in_r2scan": {"lattice_angstrom": [[8.638, 6.108, 0.0], [-8.638, 6.108, 0.0], [-0.306, -4.211, 37.816]], "species": ["Ni", "Ni", "Ni", "Ni", "Ni", "Ni", "Ni", "Ni", "Ni", "Ni", "Ni", "Ni", "Ni", "Ni", "Ni", "V", "V", "V", "V", "V", "Ni", "Ni", "Ni", "Ni", "Ni", "Ni", "Ni", "Ni", "Ni", "Ni", "Ni", "Ni", "Ni", "Ni", "Ni", "As", "As", "As", "As", "In", "As", "As", "As", "In", "In", "In", "In", "As", "In", "In", "As", "As", "As", "In", "In", "As", "In", "As", "As", "In", "In", "In", "As", "In", "As", "In", "As", "In", "As", "In", "As", "In", "As", "In", "As", "In", "As", "In", "As", "In", "As", "In", "As", "In", "As", "In", "As", "In", "As", "In", "As", "In", "As", "In", "As", "In", "As", "In", "As", "In", "As", "In", "As", "In", "As", "In", "As", "In", "As", "In", "As", "As", "As", "In", "In", "As", "In", "In", "As", "In", "In", "In", "As", "As", "As", "As", "In", "As", "As", "As", "As", "In", "In", "In", "In", "As", "Ni", "Ni", "Ni", "Ni", "Ni", "Ni", "Ni", "Ni", "Ni", "Ni", "Ni", "Ni", "Ni", "Ni", "Ni", "V", "V", "V", "V", "V", "Ni", "Ni", "Ni", "Ni", "Ni", "Ni", "Ni", "Ni", "Ni", "Ni", "Ni", "Ni", "Ni", "Ni", "Ni", "V", "V", "V", "V", "V", "Ni", "Ni", "Ni", "Ni", "Ni", "Ni", "Ni", "Ni", "Ni", "Ni", "Ni", "Ni", "Ni", "Ni", "Ni", "V", "V", "V", "V", "V", "Ni", "Ni", "Ni", "Ni", "Ni", "Ni", "Ni", "Ni", "Ni", "Ni", "Ni", "Ni", "Ni", "Ni", "Ni", "V", "V", "V", "V", "V"], "cartesian_positions_angstrom": [[-4.062, 9.116, -16.733], [-2.331, 2.978, -16.732], [-0.565, 9.121, -16.697], [1.11, 2.988, -16.719], [2.875, 9.089, -16.709], [-4.04, 6.748, -16.239], [-7.482, 6.724, -16.24], [6.309, 6.695, -16.237], [2.828, 6.727, -16.222], [-0.6, 6.746, -16.208], [2.818, 4.362, -15.775], [-0.641, 4.356, -15.77], [-2.319, 10.475, -15.751], [-4.039, 4.356, -15.742], [1.193, 10.462, -15.725], [-2.304, 8.172, -15.313], [4.615, 8.09, -15.307], [-0.638, 1.964, -15.301], [-5.784, 8.143, -15.214], [1.148, 8.114, -15.24], [-0.601, 11.822, -14.85], [4.58, 5.748, -14.828], [-2.362, 5.757, -14.787], [-5.699, 5.816, -14.751], [1.076, 5.777, -14.768], [4.591, 3.476, -14.162], [2.992, 9.403, -14.065], [-2.356, 3.305, -14.042], [0.949, 3.334, -14.057], [-0.547, 9.548, -14.002], [-3.969, 7.239, -13.804], [1.05, 0.961, -13.782], [6.331, 6.985, -13.71], [2.891, 7.006, -13.681], [-0.694, 7.179, -13.658], [1.344, 10.923, -13.418], [2.708, 4.688, -13.429], [-0.719, 4.904, -13.388], [-2.418, 8.704, -12.762], [-4.019, 5.03, -12.701], [4.623, 8.3, -12.628], [-0.618, 2.176, -12.586], [1.231, 8.159, -12.558], [-5.804, 8.004, -12.236], [-0.887, 11.57, -12.074], [4.89, 5.487, -12.056], [-0.739, 6.693, -11.032], [-4.305, 4.65, -9.937], [2.134, 9.201, -9.954], [2.292, 2.964, -9.751], [-0.044, 10.713, -9.72], [0.149, 4.58, -9.662], [4.454, 4.51, -9.644], [-2.051, 8.959, -9.67], [-2.106, 3.27, -9.527], [2.172, 7.707, -7.677], [-4.339, 6.05, -7.613], [-6.462, 7.625, -7.548], [6.481, 7.633, -7.571], [4.305, 6.13, -7.567], [0.008, 0.017, -7.555], [0.061, 6.11, -7.51], [-2.165, 7.545, -7.448], [-2.16, 9.162, -5.399], [-4.319, 4.581, -5.399], [2.16, 3.054, -5.399], [0.0, 10.689, -5.399], [2.16, 9.162, -5.399], [0.0, 4.581, -5.399], [-2.16, 3.054, -5.399], [4.319, 4.581, -5.399], [-8.638, 6.108, -3.239], [-2.16, 7.635, -3.239], [4.319, 6.108, -3.239], [2.16, 1.527, -3.239], [-4.319, 6.108, -3.239], [2.16, 7.635, -3.239], [0.0, 6.108, -3.239], [-2.16, 1.527, -3.239], [2.16, 3.054, -1.08], [0.0, 10.689, -1.08], [-2.16, 3.054, -1.08], [4.319, 4.581, -1.08], [-2.16, 9.162, -1.08], [-4.319, 4.581, -1.08], [2.16, 9.162, -1.08], [0.0, 4.581, -1.08], [4.319, 6.108, 1.08], [-6.478, 7.635, 1.08], [0.0, 6.108, 1.08], [-2.16, 1.527, 1.08], [-8.638, 6.108, 1.08], [-2.16, 7.635, 1.08], [-4.319, 6.108, 1.08], [2.16, 7.635, 1.08], [-2.16, 3.054, 3.239], [4.319, 4.581, 3.239], [2.16, 9.162, 3.239], [0.0, 4.581, 3.239], [2.16, 3.054, 3.239], [0.0, 10.689, 3.239], [-2.16, 9.162, 3.239], [-4.319, 4.581, 3.239], [0.0, 6.108, 5.399], [-2.16, 1.527, 5.399], [-4.319, 6.108, 5.399], [2.16, 7.635, 5.399], [4.319, 6.108, 5.399], [-6.478, 7.635, 5.399], [0.0, 0.0, 5.399], [-2.16, 7.635, 5.399], [0.015, 10.603, 7.464], [4.28, 4.456, 7.486], [-2.257, 3.148, 7.521], [2.275, 9.229, 7.528], [0.005, 4.522, 7.508], [-2.144, 9.127, 7.557], [2.106, 2.945, 7.608], [-4.318, 4.776, 7.716], [4.281, 6.087, 9.504], [8.52, 6.051, 9.534], [0.102, 6.135, 9.559], [6.406, 7.624, 9.584], [2.227, 7.724, 9.691], [-2.024, 7.691, 9.738], [2.006, 1.482, 9.808], [-4.294, 6.275, 10.101], [-2.733, 4.902, 12.013], [-0.736, 11.08, 12.004], [0.762, 5.01, 12.036], [4.292, 5.15, 12.095], [-2.544, 2.213, 12.127], [-1.0, 8.364, 12.141], [0.912, 2.248, 12.176], [2.543, 8.586, 12.224], [-4.397, 8.317, 12.733], [-4.442, 6.076, 13.038], [-0.99, 6.083, 13.145], [2.495, 6.154, 13.166], [6.118, 6.077, 13.174], [-7.749, 6.063, 13.187], [2.635, 3.816, 13.469], [-2.724, 9.882, 13.485], [-0.853, 3.754, 13.51], [0.734, 9.849, 13.528], [-4.273, 3.745, 13.537], [4.311, 7.453, 14.026], [0.764, 7.477, 14.072], [-0.852, 1.385, 14.108], [-2.657, 7.473, 14.126], [-6.092, 7.478, 14.124], [-6.081, 5.047, 14.504], [-2.639, 5.098, 14.641], [0.816, 5.114, 14.648], [4.28, 5.154, 14.683], [-0.882, 11.215, 14.651], [2.555, 8.848, 15.009], [-2.597, 2.743, 15.081], [-0.951, 8.866, 15.091], [0.854, 2.779, 15.107], [-4.368, 8.876, 15.135], [-4.384, 6.492, 15.561], [2.544, 6.53, 15.58], [6.033, 6.523, 15.583], [-0.92, 6.518, 15.587], [-7.785, 6.51, 15.594], [-4.366, 4.109, 16.059], [0.835, 10.216, 16.061], [-0.897, 4.132, 16.089], [2.552, 4.147, 16.094], [-2.635, 10.251, 16.097], [0.81, 7.882, 16.562], [4.292, 7.878, 16.55], [-2.648, 7.88, 16.597], [-0.875, 1.777, 16.579], [-6.092, 7.877, 16.603], [0.822, 5.519, 17.083], [4.282, 5.523, 17.086], [-2.641, 5.51, 17.077], [7.75, 5.507, 17.078], [-6.086, 5.493, 17.063], [0.825, 3.15, 17.604], [4.275, 3.146, 17.593], [-2.632, 3.145, 17.567], [-0.899, 9.248, 17.574], [2.556, 9.235, 17.552], [-0.902, 6.873, 18.089], [2.555, 6.874, 18.088], [-4.369, 6.871, 18.083], [6.016, 6.875, 18.084], [0.826, 0.765, 18.093], [0.834, 10.612, 18.577], [-4.368, 4.509, 18.572], [6.013, 4.507, 18.58], [-0.901, 4.519, 18.591], [2.55, 4.514, 18.591], [0.838, 8.258, 19.066], [4.284, 8.26, 19.06], [-2.632, 8.251, 19.068], [-0.905, 2.151, 19.082], [2.542, 2.147, 19.086], [0.842, 5.894, 19.6], [4.284, 5.874, 19.579], [-2.628, 5.879, 19.592], [7.732, 5.876, 19.582], [-6.099, 5.887, 19.582], [-0.9, 9.609, 20.083], [2.556, 9.622, 20.101], [4.275, 3.502, 20.085], [-2.624, 3.522, 20.085], [0.822, 3.515, 20.115], [0.794, 1.145, 20.56], [-4.361, 7.24, 20.56], [5.991, 7.253, 20.56], [-0.887, 7.246, 20.555], [2.589, 7.253, 20.565]]}}], "notes_on_the_results": {"notes": ["the chemical potentials given are in the middle of the range that the two crystals allow; the search could add or remove atoms at those, as if from a reservoir, and the interface energy includes what that gained; had the two crystals been their only source, with pure elements left over, the same cells would give about 1.1 J/m², or less if those elements reacted in turn", "at electron barriers under 0.11 eV the Fermi level is inside r²SCAN's own conduction band, whose electrons may hold the barrier up", "in 1 of its 4 cells the two crystals have mixed, so the interface isn't abrupt: the barrier there is that of the mixed layer found, and not of the contact's own crystal and face, and the interface energy includes the heat of that reaction, as far as this thin cell and short search let it go"]}, "run_times": ["structure search with the learned potential PET-MAD, 6 runs (175 to 276 atoms): 929 to 1,433 s each on 16 vCPUs (AMD EPYC).", "r²SCAN relaxation in our DFT code, 3 runs (216 to 268 atoms): 412 to 643 s each on 60 vCPUs (AMD EPYC).", "r²SCAN single point in our DFT code (245 atoms): 1,312 s on 60 vCPUs (AMD EPYC).", "r²SCAN single point in our DFT code, 3 runs (175 to 268 atoms): 285 to 1,011 s each on 60 vCPUs (AMD EPYC).", "r²SCAN relaxation in our DFT code (175 atoms): 393 s on 16 vCPUs (AMD EPYC)."]}